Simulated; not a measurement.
{"material": "monolayer phosphorene on TaS₂", "family": "contacts to monolayer semiconductors", "design": {"channel": "phosphorene", "contact": "TaS2", "face": null}, "system": "monolayer phosphorene on TaS₂", "channel": "phosphorene", "contact": "TaS₂", "contact_structure": "2H", "contact_face": "(0001)", "method": "One unstrained sheet on a slab of the contact, relaxed in r²SCAN+rVV10 by our DFT code, with 0.1 eV of Gaussian smearing, from a structure that the learned potential PET-MAD had chosen and relaxed. The free sheet's HSE06 band edges, with spin–orbit shifts from r²SCAN in VASP, are placed by the electrostatic potential at the sheet's innermost atoms. The values are the cells' weighted mean.", "check_against_measurements": {"summary": "Against published spectra of 18 monolayers on clean conductors (such as those of Bruix et al.), hole barriers were 0.20 eV off (root mean square, and 0.64 at worst), and the change from one channel to another 0.13 eV off, while three monolayer transistors' electron barriers (Xing et al. and Liu et al.) were 0.16 to 0.63 eV under the calculated ones. The change from one contact to another is much less sure: in those spectra it was 0.23 eV off, no better than predicting no change (0.20), and in devices, mostly of thicker flakes that were calculated as one sheet, it was 0.34 eV off against 0.42, a gain that rests on one laboratory's series, with only 5 of 14 large calculated changes measured at half their size or more. One more measured contact gave no result, as its relaxation didn't settle. A later comparison, with one spectrum each of MoSSe, WSSe, PtTe₂, phosphorene, arsenene and PbI₂ (such as that of Sakano et al.), was worse: their hole barriers were 0.38 eV off (0.73 for phosphorene), and a change of channel 0.41 eV, against 0.73 for predicting none. Beyond those, only the dichalcogenides of Mo and W, PtSe₂, InSe and GaSe were compared. The other properties, the metallic compounds and most of the other contacts weren't.", "properties": {"electron barrier": {"bar": "missed, with an error of 0.23 eV in a change of contact in spectra, against 0.20 for predicting no change, though it met the bar in devices and, over all the spectra, for a change of channel", "least_change_taken_as_resolved": "0.45 eV"}, "hole barrier": {"bar": "missed, with an error of 0.23 eV in a change of contact in spectra, against 0.20 for predicting no change, though it met the bar in devices and, over all the spectra, for a change of channel", "least_change_taken_as_resolved": "0.45 eV"}}, "failed": {"a barrier's change between two contacts, against spectra": "an error in a change of 0.23 eV, against a bar of 0.40 and 0.20 for predicting no change, though it beat that against devices"}}, "limits": "This is an ideal, clean and static contact to an undoped sheet, unlike a metal that is evaporated straight onto one. The free sheet's edges are moved rigidly, which leaves out the contact's screening of the gap and the mixing of their states. Barriers read from transistors can be far lower. Only pure Fe, Co and Ni have spin, and no charge density wave is looked for, though a contact's free top layer can relax into one. The sheet can shift one thin slab's work function by up to about 0.3 eV.", "definitions": "The electron barrier is the sheet's conduction edge less the Fermi level, and the hole barrier the Fermi level less its valence edge. The spacing is between the two facing planes of atoms. The work of separation parts the two without letting either relax.", "free_sheet": {"structure": "black phosphorus", "lattice_A": [3.287, 4.587], "ionisation_energy_eV": 5.432, "electron_affinity_eV": 3.915}, "values": {"electron_barrier_eV": 1.357, "hole_barrier_eV": 0.16, "work_function_of_slab_underside_eV": 6.105, "vacuum_level_change_on_adding_sheet_eV": -0.815, "rigid_work_of_separation_J_per_m2": 0.331, "spacing_between_outer_planes_A": 3.327}, "cells": [{"contact_thickness": "2 layers", "contact_strains": [0.0308, -0.0269], "area_A2": 105.52, "weight": 1, "values": {"electron_barrier_eV": 1.357, "hole_barrier_eV": 0.16, "work_function_of_slab_underside_eV": 6.105, "vacuum_level_change_on_adding_sheet_eV": -0.815, "rigid_work_of_separation_J_per_m2": 0.331, "spacing_between_outer_planes_A": 3.327}, "largest_force_eV_per_A": 0.022, "structure_from_learned_potential": {"cell_A": [[3.287, 4.587, 0.0], [-16.433, 9.173, 0.0], [0.0, 0.0, 28.78]], "symbols": ["P", "P", "P", "P", "P", "P", "P", "P", "P", "P", "P", "P", "P", "P", "P", "P", "P", "P", "P", "P", "P", "P", "P", "P", "P", "P", "P", "P", "S", "S", "S", "S", "S", "S", "S", "S", "S", "S", "S", "Ta", "Ta", "Ta", "Ta", "Ta", "Ta", "Ta", "Ta", "Ta", "Ta", "Ta", "S", "S", "S", "S", "S", "S", "S", "S", "S", "S", "S", "S", "S", "S", "S", "S", "S", "S", "S", "S", "S", "S", "Ta", "Ta", "Ta", "Ta", "Ta", "Ta", "Ta", "Ta", "Ta", "Ta", "Ta", "S", "S", "S", "S", "S", "S", "S", "S", "S", "S", "S"], "positions_A": [[-23.154, 19.065, 21.725], [-21.51, 20.522, 21.722], [-21.51, 21.36, 19.646], [-23.151, 22.826, 19.645], [-19.875, 19.049, 21.741], [-18.224, 20.502, 21.767], [-18.223, 21.326, 19.689], [-19.852, 22.805, 19.655], [-16.576, 14.479, 21.723], [-14.938, 15.948, 21.739], [-14.927, 16.766, 19.655], [-16.585, 18.218, 19.647], [-16.578, 19.042, 21.73], [-14.942, 20.513, 21.713], [-14.942, 21.341, 19.634], [-16.588, 22.802, 19.662], [-13.293, 14.485, 21.78], [-11.643, 15.939, 21.731], [-11.644, 16.774, 19.652], [-13.289, 18.239, 19.643], [-10.002, 9.885, 21.727], [-8.364, 11.351, 21.706], [-8.362, 12.178, 19.626], [-10.009, 13.637, 19.64], [-10.005, 14.471, 21.718], [-8.362, 15.93, 21.736], [-8.374, 16.77, 19.664], [-10.006, 18.244, 19.704], [0.21, 3.454, 16.333], [-0.085, 0.12, 16.325], [-2.471, 5.546, 16.329], [-2.778, 2.203, 16.328], [-5.162, 7.629, 16.324], [-5.459, 4.29, 16.33], [-7.858, 9.71, 16.335], [-8.148, 6.366, 16.326], [-10.538, 11.794, 16.334], [-10.842, 8.459, 16.334], [-13.53, 10.548, 16.331], [-1.685, 3.756, 14.779], [1.306, 5.005, 14.779], [-4.363, 5.837, 14.779], [-1.38, 7.089, 14.774], [-7.063, 7.924, 14.782], [-7.356, 4.59, 14.774], [-9.746, 10.009, 14.782], [-10.044, 6.669, 14.784], [-12.436, 12.092, 14.781], [-12.738, 8.76, 14.783], [-15.42, 10.842, 14.78], [0.212, 3.455, 13.233], [-0.085, 0.12, 13.231], [-2.476, 5.539, 13.226], [-2.773, 2.204, 13.226], [-5.166, 7.624, 13.232], [-5.462, 4.29, 13.228], [-7.854, 9.71, 13.231], [-8.154, 6.376, 13.227], [-10.542, 11.796, 13.232], [-10.842, 8.458, 13.237], [-13.53, 10.544, 13.228], [-0.797, 1.807, 10.109], [2.191, 3.058, 10.109], [-3.486, 3.892, 10.109], [-0.498, 5.142, 10.109], [-6.175, 5.976, 10.109], [-3.187, 7.227, 10.109], [-8.864, 8.061, 10.109], [-5.876, 9.312, 10.109], [-11.553, 10.146, 10.109], [-11.852, 6.81, 10.109], [-14.541, 8.895, 10.109], [-1.594, 3.614, 8.561], [1.394, 4.864, 8.561], [-4.283, 5.698, 8.561], [-1.295, 6.949, 8.561], [-6.972, 7.783, 8.561], [-7.27, 4.448, 8.561], [-9.661, 9.868, 8.561], [-9.96, 6.532, 8.561], [-12.35, 11.953, 8.561], [-12.649, 8.617, 8.561], [-15.338, 10.702, 8.561], [-0.797, 1.807, 7.0], [2.191, 3.058, 7.0], [-3.486, 3.892, 7.0], [-0.498, 5.142, 7.0], [-6.175, 5.976, 7.0], [-3.187, 7.227, 7.0], [-8.864, 8.061, 7.0], [-5.876, 9.312, 7.0], [-11.553, 10.146, 7.0], [-11.852, 6.81, 7.0], [-14.541, 8.895, 7.0]]}, "structure_after_dft": {"cell_A": [[3.287, 4.587, 0.0], [-16.433, 9.173, 0.0], [0.0, 0.0, 28.78]], "symbols": ["P", "P", "P", "P", "P", "P", "P", "P", "P", "P", "P", "P", "P", "P", "P", "P", "P", "P", "P", "P", "P", "P", "P", "P", "P", "P", "P", "P", "S", "S", "S", "S", "S", "S", "S", "S", "S", "S", "S", "Ta", "Ta", "Ta", "Ta", "Ta", "Ta", "Ta", "Ta", "Ta", "Ta", "Ta", "S", "S", "S", "S", "S", "S", "S", "S", "S", "S", "S", "S", "S", "S", "S", "S", "S", "S", "S", "S", "S", "S", "Ta", "Ta", "Ta", "Ta", "Ta", "Ta", "Ta", "Ta", "Ta", "Ta", "Ta", "S", "S", "S", "S", "S", "S", "S", "S", "S", "S", "S"], "positions_A": [[-23.145, 19.061, 21.699], [-21.502, 20.525, 21.698], [-21.504, 21.36, 19.603], [-23.146, 22.834, 19.596], [-19.867, 19.048, 21.701], [-18.218, 20.509, 21.737], [-18.215, 21.326, 19.643], [-19.845, 22.812, 19.608], [-16.566, 14.487, 21.699], [-14.928, 15.961, 21.713], [-14.918, 16.775, 19.609], [-16.581, 18.226, 19.602], [-16.572, 19.043, 21.704], [-14.938, 20.521, 21.692], [-14.935, 21.336, 19.592], [-16.582, 22.81, 19.601], [-13.288, 14.49, 21.742], [-11.637, 15.95, 21.704], [-11.639, 16.778, 19.605], [-13.282, 18.256, 19.599], [-10.0, 9.889, 21.694], [-8.355, 11.355, 21.687], [-8.354, 12.175, 19.588], [-10.002, 13.645, 19.593], [-10.001, 14.476, 21.691], [-8.358, 15.942, 21.701], [-8.371, 16.773, 19.609], [-10.002, 18.256, 19.648], [0.257, 3.425, 16.278], [-0.036, 0.086, 16.273], [-2.425, 5.516, 16.284], [-2.737, 2.174, 16.284], [-5.118, 7.607, 16.272], [-5.41, 4.269, 16.28], [-7.816, 9.684, 16.279], [-8.104, 6.336, 16.283], [-10.487, 11.769, 16.279], [-10.8, 8.43, 16.279], [-13.484, 10.528, 16.282], [-1.64, 3.722, 14.729], [1.357, 4.981, 14.725], [-4.319, 5.815, 14.723], [-1.343, 7.063, 14.723], [-7.021, 7.89, 14.726], [-7.303, 4.557, 14.717], [-9.71, 9.973, 14.72], [-9.991, 6.649, 14.729], [-12.382, 12.058, 14.719], [-12.694, 8.743, 14.723], [-15.378, 10.806, 14.722], [0.258, 3.428, 13.184], [-0.04, 0.09, 13.174], [-2.426, 5.511, 13.177], [-2.729, 2.175, 13.18], [-5.12, 7.6, 13.177], [-5.41, 4.266, 13.174], [-7.805, 9.684, 13.184], [-8.107, 6.345, 13.174], [-10.488, 11.77, 13.175], [-10.797, 8.426, 13.178], [-13.484, 10.52, 13.172], [-0.797, 1.807, 10.202], [2.191, 3.058, 10.202], [-3.486, 3.892, 10.202], [-0.498, 5.142, 10.202], [-6.175, 5.976, 10.202], [-3.187, 7.227, 10.202], [-8.864, 8.061, 10.202], [-5.876, 9.312, 10.202], [-11.553, 10.146, 10.202], [-11.852, 6.81, 10.202], [-14.541, 8.895, 10.202], [-1.594, 3.614, 8.653], [1.394, 4.864, 8.653], [-4.283, 5.698, 8.653], [-1.295, 6.949, 8.653], [-6.972, 7.783, 8.653], [-7.27, 4.448, 8.653], [-9.661, 9.868, 8.653], [-9.96, 6.532, 8.653], [-12.35, 11.953, 8.653], [-12.649, 8.617, 8.653], [-15.338, 10.702, 8.653], [-0.797, 1.807, 7.097], [2.191, 3.058, 7.097], [-3.486, 3.892, 7.097], [-0.498, 5.142, 7.097], [-6.175, 5.976, 7.097], [-3.187, 7.227, 7.097], [-8.864, 8.061, 7.097], [-5.876, 9.312, 7.097], [-11.553, 10.146, 7.097], [-11.852, 6.81, 7.097], [-14.541, 8.895, 7.097]]}}], "notes_on_the_results": {"notes": ["in the slab's own method the sheet's valence edge lies at +0.08 eV from the Fermi level, so with 0.1 eV of smearing holes enter that band and hold the Fermi level there; the hole barrier uses HSE06's edge with its spin–orbit shift, which lies at −0.24 eV from that one"]}, "run_times": ["starting structure from the learned potential PET-MAD (94 atoms): 35 s on 16 vCPUs (AMD EPYC).", "r²SCAN+rVV10 relaxation in our DFT code (94 atoms): 992 s on 16 vCPUs (Intel Xeon).", "r²SCAN+rVV10 single point in our DFT code (94 atoms): 76 s on 60 vCPUs (AMD EPYC).", "r²SCAN+rVV10 single points on the whole and its two parts in our DFT code (94 atoms): 223 s on 16 vCPUs (AMD EPYC)."]}